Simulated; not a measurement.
{"formula": "BaTaS3", "space_group": "Pnma", "property": "orbital make-up of the electronic states", "method": {"name": "r²SCAN, with Löwdin's projections of the states", "program": "our DFT code", "known_error": "In our tests on 61 crystals, our DFT code and VASP agreed within 0.05 eV on a centre and 1 point on a share nine times in ten, but another choice of orbitals often changes a share by 10 to 60% of itself, and typically moves a centre by 0.1 eV, or by 0.3 for an early metal's d and 0.7 for a metal's p."}, "notes": ["Our DFT code projects the states on free atoms' orbitals, made orthogonal by Löwdin's method, and our own script averages over energy, so counts and shares are approximate.", "A shell's centre is the mean energy of the middle 80% of its filled states, over all its element's atoms, and its marks are the means around their 10% and 90% points. Its count includes its share of the bonds, so a formally empty shell has one too.", "Energies are from the Fermi level, and states are counted down to −17 eV. A shell may have gaps between its marks, so its centre is a mean and needn't be a level. Weight in a distant band can pull a mark far out, and the centre too.", "Densities of states are of both spins, and are converged to about 5%, except beside narrow peaks and in dips. Those at the Fermi level are averaged over about 0.1 eV, so beside a steep edge they take in its tail.", "The rest of the states lies in shells that aren't named, such as most elements' outer s, or in no orbital, as between the atoms. Most metals' empty p shells aren't projected on, so their neighbours' counts and shares take in part of that weight.", "The empty d shell of Ba is projected on for the shares, and not for the counts.", "The d shell of Ba is wide enough to take in part of the neighbours' states, so its weight at the Fermi level can be too high.", "These states are calculated without spin–orbit coupling, which would split Ba 5p and Ta 5d."], "structure": {"cell": {"a": 6.855, "b": 9.715, "c": 6.877}, "sites": [["Ba", "4c", 0.0134, 0.25, 0.4984], ["Ta", "4a", 0, 0, 0], ["S", "4c", 0.0005, 0.25, 0.9705], ["S", "8d", 0.2319, 0.515, 0.7321]], "relaxed_in": "r²SCAN", "starting_structure": "a calculated one from the Alexandria database"}, "values": {"filled_shells": {"Ba 5p": {"electrons_per_atom": 6.0, "centre_eV": -13.83, "lower_mark_eV": -14.6, "upper_mark_eV": -13.2}, "Ta 5d": {"electrons_per_atom": 3.9, "centre_eV": null, "lower_mark_eV": null, "upper_mark_eV": -0.5}, "S 3p": {"electrons_per_atom": 4.9, "centre_eV": -4.04, "lower_mark_eV": -6.1, "upper_mark_eV": -2.1}}, "states_at_the_fermi_level_per_eV_per_atom": 0.29, "mean_states_per_eV_per_atom_in_ranges_from_the_fermi_level": {"−1.5 to 0 eV": 0.13, "−0.3 to 0 eV": 0.26, "0 to 0.3 eV": 0.29, "0 to 1.5 eV": 0.58}, "shares_at_the_fermi_level_percent": {"Ta 5d": 69, "S 3p": 21, "Ba 5d": 4, "the rest": 5}, "states_at_the_fermi_level_per_eV_per_atom_of_its_element": {"Ba 5d": 0.065, "Ta 5d": 1.01, "S 3p": 0.1}}, "ground_state": {"method": "r²SCAN", "program": "our DFT code", "energy_above_hull_meV_per_atom": 76, "magnetic_order": "none"}, "notes_on_the_results": {"notes": ["Part of Ta 5d lies far down, among the s bands, which pull its lower mark down to −10.9 eV, and can pull its centre too, which comes out at −4.59 eV, so neither is given as a value.", "Within 1.5 eV of the Fermi level the density of states, per eV and atom and averaged over about 0.1 eV, is highest (1.09) at +1.20 eV. Unaveraged, it is under 0.002, as in a gap or a very light band, from about −1.58 to −1.23 eV.", "The remaining notes are on the crystal's structure and ground state.", "Another structure of this formula, a measured one (COD 4343774) in space group P6_3/mmc, lies 62 meV per atom below the crystal."]}, "run_times": {"this_property": ["Our DFT code, r²SCAN single point with density of states, 2 runs (20 atoms, 100 k-points, 700-point k-mesh for the density of states): 79 s to 1.7 min each on 16 vCPUs (Intel Xeon).", "Of these, the runs added for the analysis of the shells (methods run: r²SCAN) used 21 vCPU-minutes.", "Of these, the runs added for the analysis of the Fermi level (methods run: r²SCAN) used 27 vCPU-minutes.", "A calculation may also rest on runs that weren't added for it."]}}